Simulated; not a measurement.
{"material": "amorphous Hf₆₆Al₂₃Mg₁₁ oxide", "nominal_atomic_percent": {"Al": 8.29, "Hf": 23.78, "Mg": 3.96, "O": 63.96}, "how_its_cells_were_made": "The learned potential PET-MAD-S 1.6 cooled 6 melts of about 98 atoms (starting temperature 4000 to 4500 K) at 89 to 99 K/ps, with its pressure corrected to DFT's, to 45% of their starting temperature, and then to 300 K in a few ps. VASP, in r²SCAN+rVV10 without spin, then relaxed each glass's atoms and volume at 0 K. Springs kept the hot anions from pairing. So fast a quench leaves more disorder than a real glass has, and the composition may really crystallise or unmix.", "cell": "Number 6 of 6. One cell's values scatter about the glass's.", "atoms_in_the_cell": {"Al": 8, "Hf": 23, "Mg": 4, "O": 62}, "structure": {"method": "A learned potential's quench, last relaxed in r²SCAN+rVV10 by our DFT code.", "cubic_cell_side_angstrom": 10.47, "positions_angstrom": {"Al": [[6.96, 1.78, 10.01], [4.55, 4.05, 0.51], [8.01, 1.19, 7.55], [8.5, 9.64, 9.96], [0.66, 8.06, 5.27], [0.42, 8.76, 7.78], [4.51, 1.75, 8.6], [7.06, 3.76, 2.33]], "Hf": [[5.7, 1.62, 5.07], [6.06, 7.14, 10.29], [8.34, 3.6, 5.08], [8.84, 6.6, 2.76], [7.77, 0.83, 2.39], [1.02, 1.73, 7.59], [3.42, 3.93, 6.69], [3.14, 9.84, 4.81], [0.45, 9.51, 1.91], [1.17, 4.8, 1.76], [10.47, 6.86, 10.12], [3.88, 4.67, 3.54], [4.68, 10.22, 1.99], [5.64, 9.48, 7.9], [9.39, 3.75, 10.09], [2.02, 1.78, 1.68], [2.44, 9.83, 9.81], [6.38, 4.24, 8.04], [3.27, 7.11, 7.5], [8.27, 8.87, 5.38], [0.87, 4.27, 4.8], [0.03, 0.71, 4.79], [6.17, 6.59, 5.76]], "Mg": [[2.0, 4.08, 9.4], [5.62, 7.51, 2.88], [3.19, 7.0, 0.79], [9.22, 6.11, 7.15]], "O": [[0.32, 7.21, 6.84], [7.86, 3.06, 8.79], [9.74, 4.78, 5.86], [5.03, 8.08, 6.46], [3.96, 0.01, 8.55], [1.16, 9.24, 3.89], [7.79, 7.4, 6.68], [9.67, 1.46, 6.76], [10.01, 2.69, 4.4], [2.01, 3.45, 3.17], [2.88, 5.86, 2.34], [8.69, 10.43, 4.03], [7.21, 2.5, 3.59], [7.12, 7.74, 4.15], [6.38, 0.66, 0.92], [1.61, 3.16, 6.28], [1.06, 0.38, 0.45], [0.47, 0.93, 2.79], [6.95, 8.85, 9.46], [4.52, 7.91, 8.92], [1.76, 0.71, 5.75], [4.86, 8.34, 1.13], [5.39, 2.98, 9.82], [6.2, 0.99, 8.52], [1.83, 7.98, 8.79], [2.89, 2.52, 8.4], [7.13, 6.87, 1.54], [8.48, 0.79, 9.32], [0.38, 3.1, 1.0], [7.3, 2.19, 6.15], [10.0, 7.72, 1.47], [9.64, 7.63, 4.33], [2.0, 8.57, 0.93], [9.61, 5.35, 0.99], [2.58, 5.28, 7.97], [5.34, 3.94, 2.08], [4.44, 3.12, 4.8], [4.64, 0.22, 5.92], [10.17, 9.44, 6.13], [7.37, 10.09, 6.78], [2.9, 3.48, 0.68], [3.23, 0.75, 3.12], [9.64, 5.5, 8.97], [6.9, 5.72, 9.17], [2.71, 5.2, 5.16], [1.14, 10.33, 8.32], [9.72, 8.57, 9.19], [4.86, 5.53, 7.04], [6.09, 0.31, 3.43], [7.95, 4.84, 3.4], [4.58, 5.73, 0.08], [7.23, 4.85, 6.33], [0.19, 5.53, 3.34], [4.27, 8.86, 3.52], [8.89, 10.01, 1.22], [7.85, 2.8, 1.0], [1.63, 5.8, 0.03], [5.05, 2.83, 7.23], [0.33, 3.08, 8.89], [3.54, 0.69, 0.58], [2.41, 8.25, 5.93], [5.24, 5.98, 4.08]]}}, "density": {"method": "The volume that VASP's r²SCAN+rVV10 gave after the learned potential's quench.", "known_error": "It was 4% from the measured density (root mean square) in 45 oxide glasses and dense films.", "g_per_cm3": 7.83}, "thermal_conductivity": {"method": "Calculated by the harmonic theory of Allen and Feldman, in r²SCAN+rVV10 without spin, by our plane-wave PAW DFT code. That relaxed the cell's atoms again at its volume, to 0.003 eV/Å, and found its force constants by perturbation theory, at 500 eV and Γ. They were interpolated to 4×4×4 wavevectors, with the long-ranged forces of the Born charges. A mode's diffusivity sums its couplings to the others by the heat flux, and we gave that sum's delta function a Gaussian's standard deviation of 1.3 meV, which is four spacings of the lower half of the modes. The modes have Bose–Einstein statistics, and the structure is frozen at every temperature. Anharmonicity, the long free paths of sound waves, any electrons' heat and a film's interfaces are left out.", "known_error": "It usually reads low, and it failed its check on films. For about 55 bulk oxide glasses at room temperature, it gave a median 0.8 of the measured value, and 0.65 to 1.1 for eight in ten. About a quarter of those were measured as diffusivities, which we multiplied by our own heat capacities. For 19 oxide and nitride films the median was 0.8 too, but that range was 0.5 to 1.6, and it predicted the changes between one laboratory's films no better than assuming none. In–Zn and In–Ga–Zn oxides read 0.45 to 0.75, and no oxide of Hf or Zr could be checked. Other temperatures are nearly unchecked, and the cold values can be much lower still, as Si₃N₄'s was at 100 K.", "at_300_k_w_per_m_k": 0.842, "along_x_y_and_z_at_300_k_w_per_m_k": [0.854, 0.831, 0.842], "by_temperature_w_per_m_k": {"100 K": 0.389, "150 K": 0.55, "200 K": 0.677, "250 K": 0.773, "300 K": 0.842, "400 K": 0.931, "500 K": 0.981, "600 K": 1.01}}, "dielectric_response": {"method": "Perturbation theory in r²SCAN+rVV10 by our DFT code, on a shifted 2×2×2 mesh, with the ions' part from the harmonic modes at Γ. One soft mode can dominate that part in a cell.", "known_error": "These weren't themselves checked against measurements. In 356 oxide cells both constants were a median 2% above those of a method in VASP, whose static constant erred by about 25% against measured oxides. That one was 1.6 to 1.8 times too high for five of nine films with much La or Zr, and only 0.4 to 0.6 of the four highest measured constants, those of Nb₂O₅, SrTa₂O₆, LaLuO₃ and a bismuth borate.", "electronic_dielectric_constant": 3.92, "static_dielectric_constant": 16.1, "mean_born_charges_e": {"Al": 3.01, "Hf": 4.83, "Mg": 2.16, "O": -2.32}}, "run_times": ["r²SCAN+rVV10 relaxation, perturbation theory with a field and Allen–Feldman sums in our DFT code (97 atoms): 604 s on 16 vCPUs (AMD EPYC)."]}